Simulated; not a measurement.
{"formula": "ZnSb2F12", "space_group": "P-1", "property": "one free layer's structure and bands, and the energy to peel it off the crystal", "method": {"name": "r²SCAN+rVV10, with HSE06 for the gap that is marked so", "program": "dft", "known_error": "In our tests its exfoliation energies lay within the wide scatter of measurements for three crystals and 35% under the one measurement for a fourth, the gaps of 11 monolayers were on average a fifth narrower than tunnelling spectra give on a substrate (which itself narrows them), and the ionisation energies of three dichalcogenides were within 0.15 eV of the usual values on a substrate, so that with the narrow gaps their affinities came out 0.4 to 0.6 eV too large, while wide-gap BN's ionisation energy was 1.5 eV too small. Those tests were all without HSE06."}, "notes": ["Here k is in the reciprocal vectors of the layer's cell.", "The layer's other figures leave out spin–orbit coupling.", "The shortest contact between the crystal's layers is F–F.", "The layer was relaxed with about 14 Å of vacuum between its images, keeping its symmetry, and wasn't tested for distortions or unstable vibrations. Its cell is converged to about 0.3% by its stress, with any steps made between relaxations in fixed cells.", "The space group and the ground state are the bulk crystal's, as are the sizes of the errors in the later notes, though their warnings about the method hold for the layer too.", "The remaining notes are on the crystal's structure and ground state.", "The gap of a halide in r²SCAN+rVV10 is typically 25 to 35% too narrow, by our tests."], "caution": "Some of these results are doubtful; see the notes after them.", "values": {"exfoliation_energy_meV_per_Å2": 18.2, "exfoliation_energy_meV_per_atom": 29, "layer_band_gap_eV": 5.28, "layer_gap_is_direct": null, "layer_least_direct_gap_eV": 5.33, "layer_least_direct_gap_at": "Γ", "layer_band_gap_hse06_eV": 6.84, "layer_band_gap_with_spin_orbit_eV": 5.29, "layer_ionisation_energy_eV": 11.2, "layer_electron_affinity_eV": 5.92, "layer_magnetic_order": "none", "layer_thickness_between_outermost_nuclei_Å": 7.31, "layer_strain_when_freed_percent": {"least": -0.3, "greatest": 0.0}, "layer_spacing_in_the_crystal_Å": 8.11, "shortest_contact_between_layers_Å": 2.81}, "structure": {"free_layer": {"layer_group_in_its_standard_setting": "p-1", "cell": {"a": 4.917, "b": 5.365, "gamma": 117.13}, "columns": ["element", "x", "y", "height_Å"], "atoms": [["Zn", 0.0, 0.0, 0.0], ["Sb", 0.671, 0.3705, -2.175], ["Sb", 0.329, 0.6295, 2.175], ["F", 0.9204, 0.5007, -3.656], ["F", 0.3669, 0.0618, -3.023], ["F", 0.4777, 0.5968, -2.362], ["F", 0.8812, 0.1569, -1.616], ["F", 0.9687, 0.6647, -1.046], ["F", 0.4438, 0.2262, -0.505], ["F", 0.5562, 0.7738, 0.505], ["F", 0.0313, 0.3353, 1.046], ["F", 0.1188, 0.8431, 1.616], ["F", 0.5223, 0.4032, 2.362], ["F", 0.6331, 0.9382, 3.023], ["F", 0.0796, 0.4993, 3.656]], "relaxed_in": "r²SCAN+rVV10"}, "bulk_crystal": {"cell": {"a": 4.925, "b": 5.368, "c": 8.499, "alpha": 74.48, "beta": 89.79, "gamma": 62.98}, "sites": [["Zn", "1a", 0, 0, 0], ["Sb", "2i", 0.2621, 0.5117, 0.7331], ["F", "2i", -0.0002, 0.7324, 0.8714], ["F", "2i", 0.036, 0.2588, 0.4489], ["F", "2i", 0.068, 0.2632, 0.8011], ["F", "2i", 0.4539, 0.7454, 0.7134], ["F", "2i", 0.4595, 0.7435, 0.061], ["F", "2i", 0.4606, 0.7447, 0.3698]], "relaxed_in": "r²SCAN+rVV10", "starting_structure": "a guess, made by putting other elements into another crystal's structure, and relaxing or resizing it with learned potentials"}}, "ground_state": {"method": "r²SCAN+rVV10", "program": "dft", "energy_above_hull_meV_per_atom": 0, "magnetic_order": "none"}, "notes_on_the_results": {"notes": ["The layer's gap comes out indirect, with its valence top at k = (0.5, 0) and its conduction bottom at Γ, but by under 0.1 eV, too little for the method to settle.", "In HSE06, by the DFT code, at the same positions and without spin–orbit coupling, the layer's gap is 6.84 eV, direct or nearly so. The crystal's gap in HSE06 is 6.57 eV.", "In the DFT code's r²SCAN+rVV10, the layer's gap is 5.29 eV with spin–orbit coupling and 5.28 eV without."]}, "run_times": {"this_property": ["r²SCAN+rVV10 single point, 7 runs (15 atoms, 100 k-points): 6 to 9 s each on 16 vCPUs (AMD EPYC), summing to 53 s.", "r²SCAN+rVV10 single point, 3 runs (15 atoms, cell with vacuum): from 14 s (16 k-points) to 15 s (25 k-points) on 4 vCPUs (AMD EPYC), summing to 44 s.", "r²SCAN+rVV10 relaxation in a fixed cell, 5 runs (15 atoms, 25 k-points, cell with vacuum): from 9 s (6 steps) to 12 s (5 steps) on 16 vCPUs (AMD EPYC), summing to 53 s.", "r²SCAN+rVV10 single point with band energies, 4 runs (15 atoms, 25 k-points, cell with vacuum): from 9 s (bands at 44 k-points) to 17 s (bands at 94 k-points) on 16 vCPUs (AMD EPYC), summing to 51 s.", "HSE06 single point with band energies (15 atoms, 16 k-points, bands at 3 k-points, cell with vacuum): 20 s on 32 vCPUs (AMD EPYC).", "HSE06 single point with band energies (15 atoms, 32 k-points, bands at 1 k-point): 14 s on 16 vCPUs (AMD EPYC).", "r²SCAN+rVV10+SOC single point with band energies (15 atoms, 16 k-points, bands at 13 k-points, cell with vacuum): 17 s on 16 vCPUs (AMD EPYC).", "Together these used 64 vCPU-minutes."]}}